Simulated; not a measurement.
{"material": "amorphous Al₆₁Hf₁₈Si₁₄Zr₇ oxide", "family": "amorphous high-κ oxides", "design": {"base": "Al", "second": "Si", "second_percent": 14, "third": "Hf", "third_percent": 18, "fourth": "Zr", "fourth_percent": 7, "nitrogen": 0}, "nominal_atomic_percent": {"Al": 22.63, "Hf": 6.68, "O": 62.89, "Si": 5.19, "Zr": 2.6}, "method": "One cell of this glass, which learned potentials quenched from the melt and DFT then relaxed. One cell's values scatter about the glass's. Springs kept the hot anions from pairing. So fast a quench leaves more disorder than a real glass has, and the composition may really crystallise or unmix. VASP then calculated the cells in r²SCAN+rVV10 at one k-point, without spin. A learned potential proposes how the ions follow a strain or a field, and directions in which it slides are pinned. That can leave one cell's modulus a fifth too high. The moduli are Voigt's averages, an upper bound. Neighbours are counted within 1.32 times the cation's usual distance to its three nearest anions, and their means are over the cations. The mean bond length averages each kind of bond's median. The formation energy is from the elements' crystals and molecules, with no correction. The electrons' responses are plain r²SCAN's. The spectrum is of independent electrons on a finer mesh, with the empty bands raised by HSE06's shift. Tauc's line is fitted where α is 30,000 to 200,000 per cm, and no gap is given where it ends well below the cells' lowest transitions. The index is at 633 nm, from ε∞ in a finite field, with that spectrum's dispersion.", "check_against_measurements": {"summary": "Against measurements on dense films and bulk glasses of oxides and oxynitrides, this method's mean error, and its root-mean-square error in a change, were: density 1% low and 5% (45 cases); Young's modulus 18% low and 21% (29 cases); index 1% high and 3% (34 cases); dielectric constant κ 3% low and 37% (76 cases); Tauc gap 13% low and 23% (31 cases, and 1 with no value). Over amorphous materials of all sorts, they were 1% high and 2% for 50 bond lengths, and 1% high and 13% for 53 coordination numbers. No formation energy or thermal conductivity was compared.", "properties": {"density": {"bar": "met", "least_change_taken_as_resolved": "12%"}, "Young's modulus": {"bar": "missed, with an error in a change of 21% (23% among films), against a bar of 11% and 64% for predicting no change", "least_change_taken_as_resolved": "26%"}, "refractive index": {"bar": "missed, with an error in a change of 4.1% among films, against a bar of 3.5% and 19% for predicting no change", "least_change_taken_as_resolved": "7%"}, "dielectric constant κ": {"bar": "missed, with an error in a change of 37% (45% among films), against a bar of 15% and 90% for predicting no change", "least_change_taken_as_resolved": "57%"}, "Tauc gap": {"bar": "missed, with an error in a change of 23%, against a bar of 9% and 39% for predicting no change", "least_change_taken_as_resolved": "26%"}, "mean bond length": {"bar": "missed, with an error in a change of 2.7% among films, against a bar of 2% and 22% for predicting no change", "least_change_taken_as_resolved": "4%"}, "mean coordination number": {"bar": "missed, with an error in a change of 13% (15% among films), against a bar of 10% and 69% for predicting no change", "least_change_taken_as_resolved": "17%"}}}, "atoms_in_the_cell": {"Al": 24, "Hf": 7, "O": 64, "Si": 5, "Zr": 2}, "density_g_per_cm3": 4.597, "youngs_modulus_gpa": 124.715, "mean_coordination": 4.974, "mean_bond_length_angstrom": 1.885, "formation_energy_ev_per_atom": -3.268, "static_dielectric_constant": 11.534, "refractive_index": 1.77, "tauc_gap_ev": 5.827, "bulk_modulus_gpa": 99.367, "shear_modulus_gpa": 48.309, "electronic_dielectric_constant": 3.074, "hse06_gap_between_levels_at_gamma_ev": 5.381, "failures": [], "structure_from_the_learned_potential": {"cubic_cell_side_angstrom": 10.548, "positions_angstrom": {"Al": [[9.471, 8.236, 1.074], [2.81, 0.994, 1.684], [5.181, 10.476, 8.585], [6.048, 5.222, 3.897], [2.917, 1.239, 6.897], [9.256, 5.432, 0.558], [4.12, 5.314, 9.126], [1.82, 0.401, 9.21], [0.095, 9.721, 7.508], [3.284, 4.375, 5.729], [6.089, 0.456, 5.485], [9.244, 7.174, 6.961], [9.237, 4.121, 3.637], [0.431, 0.131, 2.448], [6.852, 2.375, 3.02], [1.601, 6.223, 0.363], [7.136, 1.455, 10.519], [5.66, 10.242, 2.379], [0.282, 4.892, 5.697], [8.041, 0.876, 7.311], [4.551, 2.201, 9.936], [4.96, 7.813, 8.64], [9.388, 10.533, 10.192], [3.576, 8.964, 0.175]], "Hf": [[2.752, 8.28, 2.912], [7.397, 8.408, 4.08], [10.469, 2.895, 0.545], [2.102, 6.656, 7.249], [4.08, 4.349, 1.678], [6.976, 4.849, 9.422], [6.001, 7.044, 1.428]], "O": [[2.335, 7.829, 0.928], [3.6, 3.68, 9.484], [1.038, 7.819, 3.824], [6.843, 8.836, 2.069], [6.282, 2.962, 9.963], [3.741, 2.4, 1.001], [8.523, 2.465, 3.452], [7.856, 0.275, 5.503], [2.38, 5.225, 1.591], [2.065, 10.143, 2.724], [0.754, 5.101, 7.487], [5.948, 9.898, 4.116], [10.118, 9.849, 1.198], [10.383, 6.807, 0.545], [9.144, 7.791, 5.221], [5.916, 1.991, 4.521], [7.564, 4.469, 4.759], [4.717, 6.074, 2.651], [10.219, 0.071, 3.957], [8.845, 8.999, 7.57], [6.373, 8.889, 8.528], [7.634, 6.196, 0.563], [3.419, 4.962, 7.428], [5.54, 0.624, 10.147], [3.999, 7.521, 6.994], [3.755, 1.269, 8.489], [3.881, 9.238, 8.892], [5.137, 5.189, 0.206], [3.881, 7.944, 4.497], [8.472, 8.853, 10.241], [2.315, 2.867, 6.636], [10.118, 5.677, 4.103], [6.992, 6.613, 3.358], [1.801, 10.532, 7.406], [5.967, 3.864, 2.706], [5.533, 6.169, 8.562], [4.922, 7.766, 10.468], [6.88, 4.422, 7.491], [1.053, 1.713, 1.786], [0.254, 10.035, 9.259], [8.209, 6.839, 8.45], [4.313, 9.22, 1.834], [6.646, 1.125, 1.799], [10.398, 3.388, 4.882], [3.588, 3.331, 4.264], [9.887, 0.676, 6.917], [8.328, 2.617, 6.565], [9.164, 5.355, 6.48], [4.843, 5.535, 5.261], [6.307, 7.741, 5.672], [0.82, 4.54, 10.258], [2.666, 0.017, 0.171], [8.969, 1.57, 0.492], [1.964, 5.575, 5.428], [9.627, 4.298, 1.887], [6.136, 0.617, 7.242], [4.005, 0.901, 5.566], [4.151, 1.007, 2.946], [8.06, 0.633, 9.08], [2.555, 6.299, 9.29], [1.054, 2.05, 9.451], [9.174, 7.882, 2.775], [0.455, 7.865, 7.172], [8.826, 4.189, 9.933]], "Si": [[10.106, 7.288, 3.966], [4.277, 1.878, 4.279], [7.951, 4.195, 6.356], [4.793, 7.192, 5.582], [7.904, 8.411, 8.765]], "Zr": [[9.541, 1.468, 5.07], [1.793, 3.754, 8.554]]}}, "structure_relaxed_by_dft": {"cubic_cell_side_angstrom": 10.543, "positions_angstrom": {"Al": [[9.437, 8.222, 1.072], [2.802, 0.985, 1.69], [5.174, 10.468, 8.581], [6.048, 5.23, 3.9], [2.916, 1.242, 6.888], [9.282, 5.42, 0.526], [4.118, 5.31, 9.136], [1.835, 0.398, 9.2], [0.103, 9.715, 7.491], [3.29, 4.38, 5.731], [6.083, 0.455, 5.482], [9.234, 7.169, 6.953], [9.25, 4.117, 3.627], [0.424, 0.115, 2.447], [6.853, 2.39, 3.015], [1.594, 6.224, 0.37], [7.132, 1.449, 10.516], [5.664, 10.24, 2.368], [0.292, 4.885, 5.694], [8.037, 0.865, 7.303], [4.543, 2.198, 9.941], [4.954, 7.808, 8.641], [9.387, 10.52, 10.183], [3.576, 8.958, 0.179]], "Hf": [[2.765, 8.267, 2.912], [7.407, 8.438, 4.085], [10.464, 2.884, 0.538], [2.106, 6.658, 7.256], [4.066, 4.345, 1.695], [6.968, 4.845, 9.428], [6.007, 7.037, 1.435]], "O": [[2.343, 7.815, 0.93], [3.59, 3.68, 9.494], [1.044, 7.818, 3.817], [6.855, 8.841, 2.059], [6.272, 2.954, 9.964], [3.725, 2.394, 1.004], [8.524, 2.466, 3.442], [7.849, 0.252, 5.498], [2.357, 5.21, 1.598], [2.062, 10.134, 2.727], [0.751, 5.102, 7.483], [5.941, 9.902, 4.105], [10.107, 9.831, 1.192], [10.38, 6.817, 0.533], [9.144, 7.788, 5.219], [5.922, 1.994, 4.513], [7.554, 4.468, 4.755], [4.693, 6.08, 2.648], [10.198, 0.041, 3.955], [8.842, 8.991, 7.564], [6.361, 8.887, 8.516], [7.655, 6.2, 0.565], [3.413, 4.963, 7.434], [5.534, 0.619, 10.143], [4.002, 7.519, 7.002], [3.738, 1.269, 8.492], [3.868, 9.236, 8.891], [5.142, 5.185, 0.219], [3.887, 7.952, 4.506], [8.464, 8.846, 10.224], [2.327, 2.875, 6.627], [10.118, 5.672, 4.106], [6.967, 6.635, 3.365], [1.803, 10.527, 7.389], [5.967, 3.878, 2.697], [5.528, 6.167, 8.569], [4.928, 7.767, 10.466], [6.871, 4.41, 7.495], [1.04, 1.703, 1.789], [0.261, 10.034, 9.244], [8.194, 6.827, 8.442], [4.315, 9.22, 1.836], [6.643, 1.133, 1.799], [10.401, 3.378, 4.882], [3.601, 3.348, 4.254], [9.88, 0.672, 6.91], [8.319, 2.607, 6.552], [9.159, 5.349, 6.475], [4.852, 5.545, 5.267], [6.319, 7.764, 5.685], [0.792, 4.558, 10.25], [2.664, 0.013, 0.176], [8.964, 1.56, 0.497], [1.971, 5.581, 5.434], [9.629, 4.3, 1.88], [6.129, 0.615, 7.238], [4.014, 0.914, 5.566], [4.146, 1.012, 2.943], [8.057, 0.631, 9.073], [2.551, 6.294, 9.29], [1.06, 2.049, 9.456], [9.163, 7.867, 2.771], [0.457, 7.862, 7.163], [8.813, 4.169, 9.919]], "Si": [[10.105, 7.286, 3.961], [4.282, 1.886, 4.272], [7.943, 4.193, 6.353], [4.807, 7.203, 5.589], [7.89, 8.405, 8.752]], "Zr": [[9.537, 1.46, 5.06], [1.788, 3.76, 8.553]]}}, "run_times": ["melt and quench on the learned potential PET-MAD-S 1.6, 6 runs (97 to 102 atoms): 2,892 to 3,184 s each on 4 vCPUs (Intel Xeon).", "r²SCAN+rVV10 relaxation in VASP, 6 runs (97 to 102 atoms): 202 to 645 s each on 16 vCPUs (AMD EPYC, Intel Xeon).", "r²SCAN response to a field in VASP, 4 runs (97 to 102 atoms): 806 to 1,611 s each on 16 vCPUs (AMD EPYC).", "r²SCAN+rVV10 force constants in VASP, 4 runs (97 to 102 atoms): 465 to 637 s each on 16 vCPUs (AMD EPYC).", "r²SCAN+rVV10 elastic constants in VASP, 6 runs (97 to 102 atoms): 567 to 1,081 s each on 16 vCPUs (AMD EPYC, Intel Xeon).", "HSE06 levels in VASP, 4 runs (97 to 102 atoms): 89 to 196 s each on 16 vCPUs (AMD EPYC, Intel Xeon).", "r²SCAN optical spectrum in VASP, 4 runs (97 to 102 atoms): 365 to 687 s each on 16 vCPUs (AMD EPYC, Intel Xeon)."]}